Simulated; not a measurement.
{"material": "amorphous SiO₂/largely crystalline HfO₂ with an oxide layer of 50% W and 50% Yb, at 10.9×10¹⁴ cations/cm²", "family": "thinner and thicker dipole layers between amorphous silica and largely crystalline hafnia", "design": {"dopant": "Yb", "codopant": "W", "share": 50, "cations": 12}, "added_cations_1e14_per_cm2": {"W": 5.44, "Yb": 5.44}, "method": "Learned potentials made this structure. NEP89 quenched the two films, and PET-MAD relaxed them, and then, with every mass set to 25 u, melted the middle of the stack at 5000 K, held it at 3200 K for 4.5 ps, cooled it to 1400 K in 9 ps and then to 100 K, and relaxed it. r²SCAN in VASP at 420 eV (PAW, Γ point, dipole correction) then relaxed it for up to 12 steps, towards 0.12 eV/Å. Atoms tagged 0 stayed where the potentials put them, and those tagged 2 moved as one body. A threshold shift is the vacuum step of a blank, which is the same stack with a layer of HfO₂, less this stack's. The learned potential is poor for open 4f shells, so it melted Lu in place of Yb, and only the DFT relaxation tells the two apart. There Yb is trivalent, with its 4f electrons held in the core, so their levels are left out of the gap. Our DFT code has no PAW file of Eu, Gd or Yb with 4f in the core, so VASP calculated these cells. The undoped ones are our DFT code's. The blank's layer has as many cations as this one. What HSE06 adds to the blank is taken from a blank with eight. No cell was tested for whether bonds still join the silica to the hafnia.", "check_against_measurements": "At this dose the method failed its check. With La, Al and Y, mean shifts from the blank were 0.37 V off, where predicting no shift gives 0.29, though the three came out in the measured order. From the stack with no layer, which wasn't the check's zero, they were 0.20 V off. The measured values were interpolated or scaled from other doses, and the other elements and quantities are unchecked at this one. No measured shift was compared for W. No measured shift was compared for Yb.", "limits": "There is no silicon channel, gate metal or fixed charge, and the layer was put at the interface by hand. The potentials have no explicit long-range electrostatics. PET-MAD's energies favour large dipoles more than r²SCAN's do, so it probably exaggerates differences between layers. The slab's free faces can set its gap. The melt's height is fixed by an assumed volume for each oxide, which the added thickness mostly repeats.", "note": "This is one small glass. Its step scatters from glass to glass by 0.6 to 1.2 V, depending on the layer, so only the mean of many is a prediction. A state's shares are of its weight inside VASP's PAW spheres, and another division would give other shares.", "zero_of_the_shifts": "The blank only adds HfO₂ to HfO₂, which should shift nothing, yet its vacuum step lies 0.41 ± 0.05 V from that of the stack with no layer, for an unknown cause. So the zero of these shifts is unsure by about that much, and those from the blank were mostly more negative than the measured ones. This layer's mean shift is negative from the blank and positive from the stack with no layer, so the calculation doesn't show which way it moves a threshold.", "threshold_shift_of_all_cells_V": {"mean": -0.281, "standard_error": 0.092, "cells": 128, "mean_from_the_stack_with_no_layer": 0.129}, "r2SCAN": {"vacuum_step_hafnia_less_silica_eV": -1.34, "slab_gap_eV": 3.376, "highest_filled_state_shares": {"O": 0.93, "Si": 0.0, "Hf": 0.07, "Yb": 0.0, "W": 0.0}, "lowest_empty_state_shares": {"O": 0.21, "Si": 0.0, "Hf": 0.08, "Yb": 0.05, "W": 0.66}, "threshold_shift_V": -0.069, "largest_force_left_eV_per_angstrom": 0.49, "dopants": {"W": {"effective_coordination_number": 4.46, "oxygen_bond_angstrom": 1.839, "share_of_its_oxygens_on_Si": 0.13, "share_of_its_oxygens_on_Hf": 0.47}, "Yb": {"effective_coordination_number": 5.88, "oxygen_bond_angstrom": 2.219, "share_of_its_oxygens_on_Si": 0.19, "share_of_its_oxygens_on_Hf": 0.45}}, "Si_O_Si_bridges": 44, "oxygens_on_one_Si": 8, "O_O_bonds": 0}, "structure_from_the_learned_potentials": {"cell_angstrom": [10.5, 10.5, 32.0], "elements": "O O Si O O O O O O O Si O O O Si Si O O Si Si O O Si Si O O Si O Si Si O Si Si Si Si Si O Si Si O Si O Si O O O O O Si O O O O O O Si O O O O O O O Si O O Si O O O O O Hf O O Hf O O O O O Hf Hf Hf O Hf O O O O Hf O O O Hf O O Hf Hf O O O O O O O Hf O O O Hf Hf Hf O O O O O O O O Hf O O O Hf Hf Hf O Hf O Hf O O Hf O O O O Hf Hf Hf O O Yb Yb O O W O O W O Yb Yb O O O O O O W O O O O Yb W O O O O Yb O O O O O O O O W W", "tags": "010111010010110100001001011111000111000000000101000011110111110111111000211212212211112222212211112211211212211121122121221121121222211211221221111111111111111111111111111111111111111", "positions_angstrom": [[8.918, 8.432, 8.581], [4.79, 8.701, 12.374], [9.775, 1.052, 7.347], [8.177, 10.383, 10.273], [10.072, 7.367, 16.54], [5.89, 0.523, 11.396], [4.837, 8.443, 8.179], [6.65, 5.074, 20.753], [6.283, 1.078, 8.795], [0.777, 1.049, 6.76], [2.764, 4.658, 14.349], [5.702, 6.305, 5.751], [0.345, 0.318, 11.386], [4.695, 6.938, 10.193], [7.134, 6.383, 6.623], [10.459, 0.183, 12.966], [3.78, 4.45, 5.496], [2.109, 9.531, 5.635], [1.842, 8.138, 6.476], [5.511, 2.351, 8.149], [2.028, 5.845, 15.157], [2.535, 3.349, 7.449], [4.111, 5.93, 6.146], [8.734, 3.439, 10.616], [6.579, 3.515, 7.926], [0.355, 10.039, 16.288], [0.396, 1.43, 10.176], [3.68, 0.641, 13.629], [9.058, 7.89, 12.917], [8.134, 8.784, 10.023], [4.159, 5.885, 7.77], [8.142, 3.76, 7.649], [2.794, 3.078, 9.019], [8.764, 2.349, 14.472], [2.111, 4.07, 11.723], [9.75, 4.852, 12.903], [8.94, 2.442, 7.048], [2.239, 0.499, 6.333], [9.228, 8.556, 6.99], [8.087, 7.658, 6.221], [5.133, 6.892, 8.614], [8.111, 5.044, 6.623], [3.501, 2.99, 6.185], [4.367, 2.756, 9.218], [4.866, 2.257, 6.675], [9.574, 3.743, 14.119], [2.849, 6.98, 5.828], [2.351, 3.059, 14.561], [3.508, 9.333, 8.508], [3.264, 0.193, 7.614], [6.653, 6.576, 8.165], [2.259, 8.384, 8.045], [8.842, 8.029, 11.306], [0.68, 4.648, 12.205], [2.28, 2.471, 12.09], [4.972, 8.482, 10.786], [0.204, 7.961, 6.533], [2.413, 4.234, 10.134], [7.536, 2.381, 10.748], [3.056, 4.903, 12.76], [6.533, 8.542, 10.228], [9.074, 6.507, 18.895], [8.663, 4.085, 9.159], [6.946, 0.939, 10.289], [3.809, 9.488, 10.103], [8.611, 4.555, 11.781], [2.442, 1.759, 13.55], [1.823, 1.824, 9.501], [9.717, 6.438, 13.318], [9.102, 10.183, 6.738], [2.8, 1.732, 5.402], [9.939, 0.973, 8.967], [10.354, 8.028, 26.171], [5.065, 5.272, 22.912], [8.527, 0.032, 22.89], [6.853, 2.781, 26.173], [3.123, 10.188, 20.831], [1.606, 4.074, 26.545], [3.354, 1.305, 24.784], [5.081, 10.326, 22.959], [10.352, 9.28, 24.587], [3.354, 2.779, 26.171], [7.271, 2.431, 17.6], [10.19, 8.996, 22.567], [5.218, 2.777, 22.287], [8.753, 1.043, 20.916], [8.604, 1.635, 26.598], [3.354, 6.556, 24.786], [6.855, 6.555, 24.785], [8.602, 9.324, 26.545], [8.604, 5.443, 25.073], [8.523, 8.011, 22.32], [10.354, 6.558, 24.782], [1.602, 1.633, 26.596], [1.638, 1.064, 21.192], [0.672, 5.078, 17.968], [10.48, 2.317, 20.726], [10.297, 3.794, 22.442], [3.354, 8.03, 26.172], [5.103, 1.633, 26.597], [2.103, 7.486, 17.408], [7.127, 10.115, 20.538], [10.353, 1.307, 24.785], [1.196, 0.754, 13.832], [3.022, 2.558, 20.19], [5.104, 6.883, 26.597], [5.109, 6.388, 21.093], [6.853, 9.279, 24.589], [10.353, 4.03, 24.591], [0.92, 7.524, 19.688], [6.878, 9.181, 22.448], [6.472, 7.911, 15.371], [6.855, 8.028, 26.172], [1.716, 10.432, 22.951], [4.664, 5.663, 18.979], [5.099, 4.074, 26.546], [8.6, 4.075, 26.547], [1.595, 5.143, 22.959], [6.854, 1.306, 24.785], [3.372, 4.941, 20.924], [8.606, 6.883, 26.598], [5.104, 0.193, 25.072], [10.425, 10.308, 21.073], [1.735, 2.587, 22.563], [3.353, 4.029, 24.587], [3.493, 3.634, 22.551], [6.887, 3.974, 22.435], [1.602, 0.194, 25.07], [4.233, 4.743, 15.107], [5.103, 5.444, 25.073], [5.103, 9.324, 26.546], [8.602, 0.194, 25.072], [6.853, 4.028, 24.589], [1.359, 7.856, 22.47], [3.485, 9.126, 22.473], [1.602, 9.324, 26.543], [0.133, 4.97, 20.824], [3.338, 7.538, 20.836], [3.354, 9.278, 24.588], [10.354, 2.779, 26.173], [1.653, 6.297, 21.29], [1.603, 5.444, 25.073], [1.602, 6.883, 26.597], [2.96, 9.404, 15.628], [2.695, 8.823, 19.139], [9.794, 3.756, 19.107], [6.0, 3.15, 16.16], [8.037, 4.251, 17.899], [5.865, 3.917, 14.528], [8.185, 2.221, 19.414], [4.712, 9.18, 18.482], [0.126, 0.482, 17.769], [7.796, 8.061, 13.901], [1.21, 8.094, 15.33], [6.957, 5.972, 18.524], [4.947, 2.989, 13.295], [6.352, 7.7, 19.886], [8.43, 2.641, 22.158], [9.236, 10.377, 18.663], [7.238, 2.564, 13.924], [2.352, 8.318, 13.419], [0.163, 6.749, 18.113], [7.212, 8.515, 17.377], [10.157, 9.091, 13.355], [9.204, 1.088, 13.5], [5.709, 9.727, 14.765], [5.818, 0.95, 13.349], [6.447, 9.366, 18.785], [8.674, 5.008, 22.986], [5.928, 6.436, 16.712], [0.126, 2.262, 17.734], [10.172, 2.728, 10.812], [3.776, 6.101, 16.767], [8.559, 1.96, 16.032], [1.525, 0.143, 18.87], [5.476, 3.017, 18.815], [3.12, 4.02, 17.697], [6.544, 0.52, 18.076], [5.286, 7.901, 22.418], [4.542, 7.477, 14.86], [6.748, 5.378, 14.174], [3.82, 9.05, 14.094], [3.96, 3.814, 19.209]]}, "structure_after_r2SCAN": {"cell_angstrom": [10.5, 10.5, 32.0], "elements": "O O Si O O O O O O O Si O O O Si Si O O Si Si O O Si Si O O Si O Si Si O Si Si Si Si Si O Si Si O Si O Si O O O O O Si O O O O O O Si O O O O O O O Si O O Si O O O O O Hf O O Hf O O O O O Hf Hf Hf O Hf O O O O Hf O O O Hf O O Hf Hf O O O O O O O Hf O O O Hf Hf Hf O O O O O O O O Hf O O O Hf Hf Hf O Hf O Hf O O Hf O O O O Hf Hf Hf O O Yb Yb O O W O O W O Yb Yb O O O O O O W O O O O Yb W O O O O Yb O O O O O O O O W W", "tags": "010111010010110100001001011111000111000000000101000011110111110111111000211212212211112222212211112211211212211121122121221121121222211211221221111111111111111111111111111111111111111", "positions_angstrom": [[8.918, 8.432, 8.581], [4.971, 8.759, 12.35], [9.775, 1.052, 7.347], [8.212, 10.42, 10.264], [10.337, 7.548, 16.343], [5.913, 0.536, 11.353], [4.837, 8.443, 8.179], [7.031, 5.306, 20.424], [6.283, 1.078, 8.795], [0.777, 1.049, 6.76], [3.0, 4.856, 14.207], [5.702, 6.305, 5.751], [0.482, 0.33, 11.323], [4.74, 6.96, 10.201], [7.134, 6.383, 6.623], [10.663, 0.27, 12.909], [3.78, 4.45, 5.496], [2.109, 9.531, 5.635], [1.842, 8.138, 6.476], [5.511, 2.351, 8.149], [2.28, 6.052, 15.008], [2.535, 3.349, 7.449], [4.111, 5.93, 6.146], [8.763, 3.466, 10.624], [6.579, 3.515, 7.926], [0.525, 10.228, 16.011], [0.417, 1.453, 10.148], [3.902, 0.881, 13.526], [9.268, 8.003, 12.841], [8.187, 8.821, 10.012], [4.159, 5.885, 7.77], [8.142, 3.76, 7.649], [2.794, 3.078, 9.019], [9.008, 2.465, 14.351], [2.229, 4.226, 11.61], [9.9, 4.962, 12.804], [8.94, 2.442, 7.048], [2.239, 0.499, 6.333], [9.228, 8.556, 6.99], [8.087, 7.658, 6.221], [5.133, 6.892, 8.614], [8.111, 5.044, 6.623], [3.501, 2.99, 6.185], [4.367, 2.756, 9.218], [4.866, 2.257, 6.675], [9.84, 3.842, 14.017], [2.849, 6.98, 5.828], [2.616, 3.248, 14.445], [3.508, 9.333, 8.508], [3.264, 0.193, 7.614], [6.653, 6.576, 8.165], [2.259, 8.384, 8.045], [8.996, 8.116, 11.252], [0.788, 4.793, 12.03], [2.438, 2.637, 11.984], [5.046, 8.515, 10.763], [0.204, 7.961, 6.533], [2.453, 4.326, 10.015], [7.559, 2.402, 10.782], [3.189, 5.08, 12.604], [6.6, 8.552, 10.198], [9.438, 6.664, 18.724], [8.663, 4.085, 9.159], [6.977, 0.964, 10.264], [3.839, 9.494, 10.1], [8.706, 4.624, 11.751], [2.636, 1.947, 13.438], [1.837, 1.842, 9.486], [9.875, 6.539, 13.234], [9.102, 10.183, 6.738], [2.8, 1.732, 5.402], [9.939, 0.973, 8.967], [10.799, 8.207, 25.802], [5.487, 5.48, 22.572], [8.965, 0.22, 22.536], [7.298, 2.959, 25.805], [3.526, 10.416, 20.483], [2.052, 4.252, 26.177], [3.799, 1.484, 24.415], [5.521, 10.528, 22.605], [10.797, 9.458, 24.219], [3.799, 2.958, 25.803], [7.563, 2.662, 17.397], [10.626, 9.196, 22.21], [5.627, 3.012, 21.936], [9.174, 1.225, 20.572], [9.049, 1.813, 26.229], [3.799, 6.735, 24.417], [7.3, 6.734, 24.417], [9.047, 9.502, 26.177], [9.049, 5.622, 24.704], [8.966, 8.214, 21.966], [10.8, 6.736, 24.413], [2.048, 1.811, 26.227], [2.045, 1.278, 20.866], [1.057, 5.293, 17.727], [10.883, 2.511, 20.4], [10.701, 3.973, 22.095], [3.799, 8.208, 25.804], [5.548, 1.812, 26.228], [2.392, 7.698, 17.177], [7.527, 10.319, 20.246], [10.798, 1.485, 24.416], [1.4, 0.928, 13.716], [3.401, 2.77, 19.901], [5.549, 7.062, 26.229], [5.505, 6.604, 20.787], [7.298, 9.457, 24.22], [10.798, 4.209, 24.222], [1.28, 7.776, 19.469], [7.321, 9.35, 22.106], [6.719, 8.185, 15.24], [7.3, 8.207, 25.804], [2.158, 10.621, 22.603], [5.022, 5.903, 18.688], [5.544, 4.252, 26.177], [9.045, 4.254, 26.179], [2.064, 5.325, 22.626], [7.299, 1.485, 24.417], [3.768, 5.159, 20.614], [9.051, 7.061, 26.229], [5.549, 0.371, 24.704], [10.864, 10.513, 20.743], [2.142, 2.775, 22.239], [3.798, 4.208, 24.219], [3.886, 3.829, 22.216], [7.306, 4.177, 22.081], [2.047, 0.372, 24.702], [4.509, 5.004, 14.872], [5.548, 5.622, 24.704], [5.548, 9.502, 26.177], [9.047, 0.373, 24.704], [7.298, 4.207, 24.221], [1.765, 8.028, 22.188], [3.934, 9.359, 22.12], [2.047, 9.502, 26.175], [0.576, 5.157, 20.524], [3.738, 7.764, 20.535], [3.799, 9.456, 24.22], [10.799, 2.958, 25.805], [2.06, 6.506, 20.991], [2.048, 5.622, 24.704], [2.047, 7.062, 26.229], [3.128, 9.688, 15.528], [3.042, 9.07, 18.832], [10.17, 3.964, 18.808], [6.311, 3.41, 15.971], [8.41, 4.453, 17.63], [6.148, 4.162, 14.313], [8.548, 2.481, 19.163], [5.058, 9.29, 18.146], [0.446, 0.747, 17.467], [8.021, 8.28, 13.803], [1.437, 8.292, 15.141], [7.355, 6.175, 18.259], [5.234, 3.246, 13.058], [6.749, 7.921, 19.601], [8.841, 2.851, 21.815], [9.578, 10.717, 18.472], [7.506, 2.747, 13.793], [2.576, 8.588, 13.296], [0.512, 6.96, 17.903], [7.601, 8.816, 17.088], [10.401, 9.173, 13.297], [9.396, 1.167, 13.412], [5.922, 9.994, 14.618], [6.038, 1.201, 13.228], [6.786, 9.593, 18.519], [9.103, 5.198, 22.635], [6.298, 6.641, 16.471], [0.52, 2.535, 17.4], [10.193, 2.732, 10.819], [4.116, 6.361, 16.533], [8.848, 2.047, 15.908], [1.887, 0.371, 18.516], [5.853, 3.287, 18.586], [3.477, 4.242, 17.378], [6.786, 0.78, 17.877], [5.713, 8.112, 22.091], [4.742, 7.769, 14.869], [7.051, 5.601, 13.906], [4.039, 9.334, 14.014], [4.297, 4.066, 18.91]]}, "run_times": ["melt and quench of 2 cells with the learned potential PET-MAD, 64 runs (183 atoms): 2,363 to 5,221 s each on 4 vCPUs (AMD EPYC, Intel Xeon).", "r²SCAN relaxation in VASP, 128 runs (183 atoms): 1,918 to 6,652 s each on 16 vCPUs (AMD EPYC, Intel Xeon).", "HSE06 single point in VASP, 4 runs (183 atoms): 1,917 to 3,871 s each on 16 vCPUs (AMD EPYC)."]}